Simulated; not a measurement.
{"formula": "ScHfCoNi", "space_group": "F-43m", "property": "relaxed structure and formation energy", "method": {"name": "r²SCAN", "program": "dft", "known_error": "On magnetic metals in our tests, it missed measured formation enthalpies by 0.08 eV per atom and volumes by 2% on average. Its competing phases and elements may have used any of our builds. Put on one zero, their energies agreed within 0.13 meV per atom in nine of ten, but about one magnetic run in fifty ended in another state."}, "notes": ["A learned potential took the relaxation's first steps, and DFT finished it. No distortion of lower symmetry was looked for, except any that an order of spins or orbitals brings, so the crystal may be unstable against one.", "The values with spin–orbit coupling rest on a further run, with no atom moved and the spins started along c. All the others leave it out.", "The hull is built from a list of measured and predicted phases of these elements, in the same method. Most of those were relaxed by a learned potential and then loosely by DFT, which in a few left the potential's cell as it was.", "In our tests the cohesive energies of 22 transition metals missed by 0.4 eV per atom on average, and a compound carries its elements' errors in proportion.", "The states at the Fermi level are averaged over about 0.1 eV.", "Our list of phases has no other structure of this formula, so none was compared.", "r²SCAN puts the magnetic metals Cr, Fe and Co too low in energy beside many of their compounds, so one that has been made can seem unstable, most of all where that element is among its competing phases. In our tests, the formation energies of CoSb, Co₂P, Zr₂Co, HfCo₂, FeGe, FeSi and Cr₃Si lay about 0.1 to 0.2 eV per atom above measured ones, but those of Pt's alloys with Cr or Fe (CrPt₃, FePt, FePt₃ and Fe₃Pt) lay about as far below.", "r²SCAN can give a metal moments that are too large, or that the real one lacks, and can choose the wrong order."], "caution": "Some of these results are doubtful; see the notes after them.", "structure": {"cell": {"a": 6.321}, "sites": [["Sc", "4a", 0, 0, 0], ["Hf", "4b", 0.5, 0.5, 0.5], ["Co", "4c", 0.25, 0.25, 0.25], ["Ni", "4d", 0.75, 0.75, 0.75]], "relaxed_in": "r²SCAN", "before_relaxation": {"source": "a calculated one from the Alexandria database", "space_group": "F-43m", "cell": {"a": 6.313}, "sites": [["Sc", "4a", 0, 0, 0], ["Hf", "4b", 0.5, 0.5, 0.5], ["Co", "4c", 0.25, 0.25, 0.25], ["Ni", "4d", 0.75, 0.75, 0.75]]}}, "values": {"formation_energy_eV_per_atom": -0.374, "energy_above_hull_meV_per_atom": 66, "cohesive_energy_eV_per_atom": 5.32, "band_gap_eV": 0.0, "states_at_fermi_level_per_eV_per_atom": 0.7, "unenhanced_sommerfeld_coefficient_mJ_per_K2_per_mol_of_atoms": 1.65, "density_g_per_cm3": 8.97, "volume_Å3_per_atom": 15.78, "magnetic_order": "antiferromagnetic", "kind_of_order_is_decided_in_this_method": false, "net_moment_μB_per_formula_unit": 0.0, "formation_energy_with_spin_orbit_eV_per_atom": -0.379, "band_gap_with_spin_orbit_eV": 0.0, "states_at_fermi_level_with_spin_orbit_per_eV_per_atom": 0.69, "dimensions_of_bonding": 3, "is_polar": false, "nearest_neighbours_Å": {"Hf–Co": 2.74, "Sc–Co": 2.74, "Sc–Ni": 2.74}, "neighbours": {"Sc": "4 Co at 2.74 Å, 4 Ni at 2.74 Å and 6 Hf at 3.16 Å", "Hf": "4 Co at 2.74 Å, 4 Ni at 2.74 Å and 6 Sc at 3.16 Å", "Co": "4 Hf at 2.74 Å, 4 Sc at 2.74 Å and 6 Ni at 3.16 Å", "Ni": "4 Sc at 2.74 Å, 4 Hf at 2.74 Å and 6 Co at 3.16 Å"}, "lowest_mixture_of_other_formulas": [{"formula": "ScHf5Co6", "space_group": "Immm", "share_of_atoms": 0.5, "formation_energy_eV_per_atom": -0.409, "structure_is_by_analogy": true}, {"formula": "ScNi", "space_group": "Pm-3m", "share_of_atoms": 0.417, "formation_energy_eV_per_atom": -0.466, "structure_is_from": "the Materials Project"}, {"formula": "HfNi", "space_group": "Cmcm", "share_of_atoms": 0.083, "formation_energy_eV_per_atom": -0.5, "structure_is_from": "the Materials Project"}], "energy_above_that_mixture_meV_per_atom": 66}, "notes_on_the_results": {"notes": ["The formation energy is relative to hcp Sc (ferromagnetic in r²SCAN, unlike the real metal; the moments lower that metal by about 40 meV per Sc atom), hcp Hf, ferromagnetic fcc Co (lower in r²SCAN than its usual form) and ferromagnetic fcc Ni.", "The magnetic order is undecided, since the lowest states are too close to rank with confidence.", "In its magnetic order, a distortion strains the crystal by up to 1.6%, which is averaged out in the structure that is given."]}, "run_times": {"relaxation_and_ground_state": ["The learned potential PET-OMat, first guess at the structure, which DFT may not use (4 atoms): 9 s on 4 vCPUs (AMD EPYC).", "r²SCAN single point, 11 runs: from 6 s (4 atoms, 5×5×5 k-mesh, spin-polarised) to 51 s (8 atoms, 720 k-points, spin-polarised) on 4 vCPUs (AMD EPYC), summing to 4.6 min.", "r²SCAN single point (16 atoms, 864 k-points, spin-polarised): 75 s on 16 vCPUs (AMD EPYC).", "r²SCAN relaxation (4 atoms, 9×9×9 k-mesh, spin-polarised, 10 steps): 37 s on 4 vCPUs (AMD EPYC).", "r²SCAN relaxation, 6 runs (spin-polarised): from 16 s (8 atoms, 294 k-points, 5 steps) to 1.9 min (16 atoms, 864 k-points, 4 steps) on 16 vCPUs, summing to 4.2 min.", "r²SCAN single point with band energies (16 atoms, 864 k-points, bands at 111 k-points, spin-polarised): 1.7 min on 16 vCPUs (AMD EPYC).", "r²SCAN single point with density of states (16 atoms, 147 k-points, 1,176-point k-mesh for the density of states, spin-polarised): 43 s on 16 vCPUs (AMD EPYC).", "r²SCAN+SOC single point with density of states (16 atoms, 147 k-points, 1,176-point k-mesh for the density of states): 2.1 min on 16 vCPUs (AMD EPYC).", "Together these used 3.0 vCPU-hours."]}}